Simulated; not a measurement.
{"fragment": "HCOO", "formula": "CHO2", "covered_by": "(EtCp)*, 3 in the cell, or 1.7 a nm²", "abbreviations": {"EtCp": "ethylcyclopentadienyl, C7H9"}, "face": "Rh(211)", "about": "Part of a network of reactions for the thermal atomic layer deposition of Rh on itself. The slab was cut from the crystal at rev-vdW-DF2's lattice (a = 3.811 Å), and is 8.4 Å thick, with its lowest 50% of atoms held. It has (111) terraces three atoms wide, between (100) steps. In rev-vdW-DF2's tests of this slab with Cl, CO and an adatom, a finer k-mesh than the energies' moved an energy of adsorption by up to 0.02 eV (1.3%), a wider cell (where the site was the same) by 0.006 eV (0.4%), and more held layers by 0.03 eV (1.7%), where the percentages are of those energies' mean size. The clean slab has no moment in rev-vdW-DF2, but r²SCAN+rVV10 has a magnetic state that is 2 meV an atom lower, which isn't used.", "method": "Plane-wave PAW DFT in our DFT code. rev-vdW-DF2 made the structures and vibrations, from starts that learned potentials proposed, and r²SCAN+rVV10, optB88-vdW and RPBE are single points on those structures. optB88-vdW is close kin to rev-vdW-DF2, so their agreement shows little. RPBE has no dispersion, so it binds large fragments too weakly, to the slab and to each other. A star marks what is adsorbed. Energies are electronic, with no zero-point energy unless they say so. PET-MAD ran with D3 dispersion. The slab is Rh120, with its lowest 60 atoms held, in a cell of 1.78 nm² by 25 Å, with a dipole correction. Its k-mesh is 2×2 shifted for structures and 2×2 shifted for energies, which are extrapolated from a Gaussian smearing of 0.2 eV. Each energy had a search for lower electronic states. rev-vdW-DF2's also tested for a magnet, and the other methods have spin only where it found one. In a bond or a structure the slab's atoms are marked (s) and the layer's (l), and z is from the slab's highest atom under the layer alone. Atoms count as bonded within 1.22 times the sum of their covalent radii plus 0.1 Å, and hollows of different stacking aren't told apart. Wavenumbers are with the slab held still, so by the reduced mass the stretch of a bond to one of its atoms is too low, by up to about half where that atom is much the lighter. The layer is held still too, so the stretch of a heavy atom's bond to one of its light atoms can be several times too low. The layer's copies are spectators, and whatever the equation names is added to them. Every structure has that same count, which stay whole on the slab but are arranged anew, and its energy is taken against the layer alone, as its own search arranged it, which needn't be the lowest way. What is added can squeeze the spectators into the rest of a small cell, which can cost more than on a wide face at this coverage. Only a metal atom that is added, bare or in a complex, may bond to spectators, and not if one of its ligands is their like. Any other bond to one counts as another species, and so as another step. Whether such a layer would form, or last at a process's temperature, isn't tested here.", "the_layer_alone_in_rev-vdW-DF2": {"copies_by_their_bonds": {"C to 1 Rh (×5)": 3}}, "known_errors": ["Against 9 binding energies of H, O and small molecules on Ru, Rh and Ir, derived from measurements, the mean absolute error was 0.33 eV (29% of the mean size) in rev-vdW-DF2, 0.49 (43%) in r²SCAN+rVV10, 0.33 (29%) in optB88-vdW and 0.29 (25%) in RPBE. In rev-vdW-DF2, all of them were too strong. RPBE's error is mostly that of NH₃ and two alkanes, which it binds too weakly or not at all. In rev-vdW-DF2, 7 differences between them of over 0.2 eV (0.61 on average) were 25% off, and 100% had the right sign. So rev-vdW-DF2 missed our pass mark (0.2 eV and 25%, with differences under 50% off and 85% right in sign). Trends between faces are barely tested. No measured case had a halogen, a precursor or a large ligand, or was on Mo or a compound.", "That check is of clean faces. Among spectators only two values were checked, water's binding among O on Ru and CO's barrier to burning among O on Rh (with 0.44 of a layer, against the measured 0.5), and the mean absolute error was 0.18 eV (20% of the mean size) in rev-vdW-DF2, 0.33 (37%) in r²SCAN+rVV10, 0.18 (21%) in optB88-vdW and 0.27 (30%) in RPBE. These are too few for a pass.", "A lower arrangement may exist. A fragment that is no step's reactant has seldom had such a start.", "Of 161 random states and tops on covered faces, a search twice as long from another seed found one lower by over 0.1 eV for 29 (18%), by 1.12 eV at most, and only a higher one for 25. It found one for 1 of the 2 that had none.", "In 14 random cases with no spin in the narrower cells, VASP's r²SCAN+rVV10 gave the saddles' heights over their two ends within 0.008 eV of this program's on average (1.0% of their mean size), and 0.04 eV at worst."], "search": "The learned potential PET-MAD relaxed 66 starts, and then 32 changes to the lowest. Another learned potential relaxed the lowest again. DFT relaxed 3 of the proposed structures.", "reaction": "2 H2O(g) + CH4(g) → HCOO* + 3.5 H2(g)", "its_energy_eV": {"covered": {"rev-vdW-DF2": 0.57, "r²SCAN+rVV10": 0.65, "optB88-vdW": 0.39, "RPBE": 1.31, "range": "0.92 eV, 126% of their mean size (0.26 eV without RPBE)", "signs": "agree"}, "clean": {"rev-vdW-DF2": 0.7, "r²SCAN+rVV10": 0.77, "optB88-vdW": 0.56, "RPBE": 1.43}}, "rise_from_the_clean_face_eV": {"rev-vdW-DF2": -0.13, "r²SCAN+rVV10": -0.12, "optB88-vdW": -0.17, "RPBE": -0.12, "range": "0.05 eV, 37% of their mean size (0.05 eV without RPBE)", "signs": "agree"}, "in_rev-vdW-DF2": {"bonded": "O to 1 Rh (×2)", "bonded_on_the_clean_face": "O to 1 Rh (×2)", "bonds_to_the_slab_Å": {"O1–Rh(s)": [2.1], "O4–Rh(s)": [2.09]}, "own_bonds_Å": {"O1–C2": 1.27, "C2–H3": 1.11, "C2–O4": 1.26}, "bader_charge_e": -0.6, "bader_charges_e": {"O1": -1.11, "C2": 1.58, "H3": 0.05, "O4": -1.11}, "work_function_eV": {"the_layer_alone": 3.95, "with_it": 3.97}, "wavenumbers_cm-1": "49 102 120 292 303 331 737 958 1293 1326 1497 2911", "to_the_nearest_spectators_Å": ["O1–H(l) 2.69", "O4–H(l) 3.48", "O1–H(l) 3.71"], "structure_Å": "O1 0.00 0.00 2.05; C2 0.30 -1.10 2.60; H3 0.37 -1.09 3.71; O4 0.53 -2.21 2.05; Rh(s) -0.17 0.17 -0.03; Rh(s) 0.38 -2.48 -0.02; H(l) -2.10 1.69 2.06; H(l) 3.95 -1.67 1.71; H(l) 2.91 2.27 1.77"}, "notes": ["Some of the clean face's values are from a cell of another width."], "run_times": ["a search for a fragment's layers with the learned potential PET-MAD (280 atoms): 9,642 s on 16 vCPUs (AMD EPYC).", "anneals by molecular dynamics, and relaxations with a learned potential, and not DFT (168 atoms): 119 s on one shared H100.", "relaxations with a learned potential, and not DFT, 2 runs (168 to 172 atoms): 2 s each on one shared H100.", "rev-vdW-DF2 relaxation of a slab in our DFT code, 7 runs (168 to 172 atoms): 383 to 1,534 s each on 16 vCPUs (AMD EPYC, Intel Xeon).", "rev-vdW-DF2 single point on a slab in our DFT code, with a search for lower electronic states, 4 runs (168 to 172 atoms): 90 to 859 s each on 16 vCPUs (AMD EPYC).", "a search for a fragment's poses with the learned potential PET-MAD (124 atoms): 617 s on 16 vCPUs (Intel Xeon).", "a search for a fragment's poses among spectators with the learned potential PET-MAD (172 atoms): 557 s on 16 vCPUs (AMD EPYC).", "r²SCAN+rVV10 single point on a slab in our DFT code, with a search for lower electronic states, 2 runs (168 to 172 atoms): 287 to 410 s each on 16 vCPUs (AMD EPYC, Intel Xeon).", "optB88-vdW single point on a slab in our DFT code, with a search for lower electronic states, 2 runs (168 to 172 atoms): 128 to 142 s each on 16 vCPUs (Intel Xeon).", "RPBE single point on a slab in our DFT code, with a search for lower electronic states, 2 runs (168 to 172 atoms): 74 to 163 s each on 16 vCPUs (AMD EPYC, Intel Xeon).", "rev-vdW-DF2 force constants of an adsorbate by finite differences in our DFT code (172 atoms): 1,420 s on 16 vCPUs (AMD EPYC)."]}